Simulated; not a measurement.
{"step": "SiHF2* → SiF2* + H*", "face": "CoSi(100)", "about": "Part of a network of reactions for the thermal atomic layer deposition of CoSi on itself. The slab was cut from the crystal at rev-vdW-DF2's lattice (a = 4.419 Å), and is 7.5 Å thick, with its lowest 50% of atoms held and Co and Si outermost. In rev-vdW-DF2 it had the lowest surface energy, by only 1 to 3%, of 29 endings of 6 low-index faces that aren't polar, each in its smallest cell, at chemical potentials midway between those of the film's equilibria with its two neighbouring solids. In rev-vdW-DF2's tests of this slab with Cl, CO and an adatom, a finer k-mesh than the energies' moved an energy of adsorption by up to 0.008 eV (0.5%), a wider cell (where the site was the same) by 0.005 eV (0.3%), and more held layers by 0.01 eV (0.7%), where the percentages are of those energies' mean size. The clean slab has no moment in rev-vdW-DF2, but r²SCAN+rVV10 has a magnetic state that is 20 meV an atom lower, which isn't used.", "method": "Plane-wave PAW DFT in our DFT code. rev-vdW-DF2 made the structures and vibrations, from starts that learned potentials proposed, and r²SCAN+rVV10, optB88-vdW and RPBE are single points on those structures. optB88-vdW is close kin to rev-vdW-DF2, so their agreement shows little, and RPBE has no dispersion, so it binds large fragments too weakly. A star marks what is adsorbed. Each fragment is alone in its cell on a clean face, where a film that grows is crowded and rough. Energies are electronic, with no zero-point energy unless they say so. The slab is Co48Si48, with its lowest 48 atoms held, in a cell of 1.17 nm² by 22.5 Å, with a dipole correction. Its k-mesh is 2×2 shifted for structures and 3×3 for energies, which are extrapolated from a Gaussian smearing of 0.2 eV. Each energy had a search for lower electronic states. rev-vdW-DF2's also tested for a magnet, and the other methods have spin only where it found one. Wavenumbers are with the slab held still, so by the reduced mass the stretch of a bond to one of its atoms is too low, by up to about half where that atom is much the lighter. Reactants and products are each at their lowest found, and apart, from runs that aren't among those timed here. Atoms count as bonded within 1.22 times the sum of their covalent radii plus 0.1 Å, and hollows of different stacking aren't told apart.", "search": "The learned potential PET-MAD began 18 scans and 40 guesses with the bonds half made, and refined the lowest, which it also tried at 24 other places. Another learned potential climbed from 32 copies of the lowest tops. DFT tried 3 of the lowest paths, and a lower one may exist. Moves between sites and conformers are taken to be faster than the step. One calculator jumped between all these structures, which is the likely cause of any warning on its trajectory's energy.", "known_errors": ["Against 15 barriers of small molecules on Ru, Rh, Ir and NiAl, derived from measurements (three are those of functionals that match molecular beams, one of them RPBE), the mean absolute error was 0.41 eV (46% of the mean size) in rev-vdW-DF2, 0.50 (55%) in r²SCAN+rVV10, 0.35 (39%) in optB88-vdW and 0.16 (18%) in RPBE. On average rev-vdW-DF2 put the 7 from the gas 0.56 eV (77%) too low, the 5 splittings on the surface 0.29 eV (31%) too low and the 3 recombinations 0.28 eV (22%) too high. In rev-vdW-DF2, 29 differences between them of over 0.2 eV (0.87 on average) were 58% off, and 86% had the right sign. So rev-vdW-DF2 missed our pass mark (0.2 eV and 25%, with differences under 50% off and 85% right in sign). RPBE met it. Trends between faces are barely tested. No measured case had a halogen, a precursor or a large ligand, or was on Mo or a silicide.", "A random 162 steps were searched again on PET-MAD alone, about three times as hard and from another seed. In rev-vdW-DF2 its top was over 0.1 eV lower (about 14% of a typical barrier) in 24, and that much higher in 11. Only 10 of the lower ones were converged saddles that lead to the products, and those were at most 0.5 eV lower.", "As a test of the program alone, VASP made r²SCAN+rVV10 single points on the same structures for 1099 steps of smaller fragments without spin. Its barriers differed from our DFT code's by a mean 0.004 eV (0.6% of their mean size), and by at most 0.03."], "outcome": "In DFT a rough band between a minimum of the reactants and one of the products showed no saddle above both, so the top is the highest minimum on it.", "top_above_the_reactants_eV": {"rev-vdW-DF2": 0.18, "r²SCAN+rVV10": 0.25, "optB88-vdW": 0.18, "RPBE": 0.16, "range": "0.09 eV, 47% of their mean size (0.07 eV without RPBE)"}, "reaction_energy_eV": {"rev-vdW-DF2": 0.2, "r²SCAN+rVV10": 0.42, "optB88-vdW": 0.12, "RPBE": 0.09, "range": "0.33 eV, 159% of their mean size (0.30 eV without RPBE)", "signs": "agree"}, "rates": {"about": "By transition-state theory, at kT/h over the highest in free energy of the top and the two sides, with no tunnelling, diffusion or count of equivalent paths. Where two fragments meet, a constant is per site, and is to be multiplied by both coverages. The adsorbate's atoms vibrate harmonically on a rigid slab, with imaginary modes and those under 50 cm⁻¹ raised to that, which understates the entropy of what is loosely bound.", "°C": [200, 300, 400], "forward": {"rev-vdW-DF2_zero_point_change_to_the_top_eV": -0.06, "rev-vdW-DF2_prefactor_over_the_top_at_300_°C_per_s": "1.1e+14", "log10_rate_constant_per_s": {"rev-vdW-DF2": [12.1, 12.5, 12.8], "r²SCAN+rVV10": [9.8, 10.6, 11.2], "optB88-vdW": [12.6, 13.0, 13.1], "RPBE": [12.8, 13.1, 13.1], "range": [3.0, 2.5, 1.9], "range_without_RPBE": [2.8, 2.4, 1.9]}}, "backward": {"rev-vdW-DF2_zero_point_change_to_the_top_eV": -0.02, "rev-vdW-DF2_prefactor_over_the_top_at_300_°C_per_s": "1.3e+13", "log10_rate_constant_per_s": {"rev-vdW-DF2": [13.0, 13.1, 13.1], "r²SCAN+rVV10": [13.0, 13.1, 13.1], "optB88-vdW": [12.7, 12.9, 12.9], "RPBE": [12.5, 12.6, 12.6], "range": [0.5, 0.5, 0.5], "range_without_RPBE": [0.3, 0.2, 0.2]}}}, "in_rev-vdW-DF2": {"apart": {"SiHF2*": "Si to 2 Co and 2 Si; H to 1 Co", "SiF2*": "Si to 1 Co and 1 Si", "H*": "H to 1 Co and 1 Si"}, "along_the_path": {"before": {"eV_against_the_top_on_the_structures_mesh": -0.13, "parting_Si2–H3_Å": 1.76, "bonded": "Si to 2 Co and 2 Si; H to 1 Co"}, "top": {"eV_against_the_top_on_the_structures_mesh": 0.0, "parting_Si2–H3_Å": 2.52, "bonded": "Si to 2 Co and 2 Si; H to 1 Co"}, "after": {"eV_against_the_top_on_the_structures_mesh": 0.0, "parting_Si2–H3_Å": 2.52, "bonded": "Si to 2 Co and 2 Si; H to 1 Co"}}, "at_the_top": {"bonds_to_the_slab_Å": {"Si2–Co(s)": [2.19, 2.35], "Si2–Si(s)": [2.7, 2.81], "H3–Co(s)": [1.54]}, "own_bonds_Å": {"F1–Si2": 1.62, "Si2–F4": 1.62}, "bader_charge_e": -0.08, "bader_charges_e": {"F1": -0.86, "Si2": 1.88, "H3": -0.24, "F4": -0.86}, "work_function_eV": {"clean": 4.79, "with_it": 5.15}, "d_band_centre_of_the_bonded_atoms_when_clean_eV": -1.2, "largest_move_of_a_slab_atom_Å": 0.18, "wavenumbers_cm-1": "118i 73 103 115 187 216 274 382 461 806 820 1731", "structure_Å": "F1 0.00 0.00 2.40; Si2 -1.26 -0.41 1.48; H3 -0.86 -2.89 1.33; F4 -2.44 -0.24 2.57; Co(s) -1.68 0.41 -0.69; Si(s) 0.48 -0.52 -0.72; Si(s) -3.34 -1.16 -0.08; Co(s) -1.10 -2.06 0.05"}}, "notes": ["Another path has a saddle in rev-vdW-DF2, at +0.32 eV from this top.", "In r²SCAN+rVV10 the top lies below the reactants or the products, so the barrier is only the rise to the higher of those."], "doubts": ["Some of these results are doubtful; see the notes after them."], "notes_on_the_results": {"doubts": ["The top has an imaginary mode, of 118i cm⁻¹, so a lower structure may lie near."]}, "run_times": ["a search for a fragment's poses with the learned potential PET-MAD (100 atoms): 255 s on 16 vCPUs (AMD EPYC).", "a search for a step's saddles with the learned potential PET-MAD (100 atoms): 1,831 s on 16 vCPUs (Intel Xeon).", "rev-vdW-DF2 search for a saddle and its ends in our DFT code, with the learned potential PET-MAD choosing the steps, 2 runs (100 atoms): 508 to 1,613 s each on 16 vCPUs (AMD EPYC, Intel Xeon).", "rev-vdW-DF2 relaxation of a slab in our DFT code (96 atoms): 26 s on 16 vCPUs (AMD EPYC).", "rev-vdW-DF2 single point on a slab in our DFT code, with a search for lower electronic states, 3 runs (96 to 100 atoms): 20 to 643 s each on 16 vCPUs (AMD EPYC, Intel Xeon).", "r²SCAN+rVV10 single point on a slab in our DFT code, with a search for lower electronic states, 2 runs (96 to 100 atoms): 140 to 501 s each on 16 vCPUs (AMD EPYC, Intel Xeon).", "optB88-vdW single point on a slab in our DFT code, with a search for lower electronic states, 2 runs (96 to 100 atoms): 38 to 112 s each on 16 vCPUs (AMD EPYC, Intel Xeon).", "RPBE single point on a slab in our DFT code, with a search for lower electronic states, 2 runs (96 to 100 atoms): 33 to 56 s each on 16 vCPUs (AMD EPYC).", "searches for saddles and their ends with a learned potential, and not DFT (100 atoms): 17 s on one shared H100.", "rev-vdW-DF2 force constants of an adsorbate by finite differences in our DFT code (100 atoms): 1,777 s on 16 vCPUs (Intel Xeon)."]}